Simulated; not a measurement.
{"formula": "In4SnS8", "space_group": "R3m", "property": "dielectric response", "method": {"name": "r²SCAN perturbation theory, at 0 K", "program": "dft", "known_error": "In our tests against measurements, in r²SCAN, electronic permittivities of main-group and closed-shell compounds were typically 4% too high (65 crystals), and static ones under 20 were 4% off (85, mostly measured at room temperature)."}, "notes": ["In our tests on crystals that have gaps under 1.5 eV and no Pb or Bi, the electronic permittivity was up to 40% off.", "The indices and the reflectance, at normal incidence, hold well below the gap and above the vibrations, and the polarisability is by Clausius and Mossotti's relation. A single permittivity is a mean over directions, and the single index and the reflectance follow from the mean electronic permittivity. The principal indices are listed lowest first, and the birefringence is their spread.", "Tensors have x along a and y in the plane of a and b, and a Born tensor is that of the atom at its site's listed position, with a row for each direction of the field. An element's sites are numbered in the structure's order.", "The listed frequencies are harmonic, at Γ and transverse, with each degenerate set given once. Stability away from Γ wasn't calculated.", "The static permittivity is for a cell that keeps its shape, so it leaves out any part from a piezoelectric strain.", "The values leave out spin–orbit coupling."], "caution": "Some of these results are doubtful; see the notes after them.", "values": {"static_permittivity": 12.7, "electronic_permittivity": 6.51, "ionic_permittivity": 6.16, "refractive_index": 2.55, "principal_refractive_indices": [2.536, 2.536, 2.581], "birefringence": 0.045, "reflectance_below_the_gap": 0.191, "electronic_polarisability_Å3_per_formula_unit": 47.8, "static_permittivity_tensor": [[12.3, 0, 0], [0, 12.3, 0], [0, 0, 13.4]], "electronic_permittivity_tensor": [[6.43, 0, 0], [0, 6.43, 0], [0, 0, 6.66]], "born_charges_e": [{"site": "In1", "mean": 3.45, "tensor": [[3.55, 0, 0], [0, 3.55, 0], [0, 0, 3.24]]}, {"site": "In2", "mean": 3.29, "tensor": [[3.76, -0.71, -0.5], [-0.71, 2.94, 0.29], [-0.57, 0.33, 3.18]]}, {"site": "Sn", "mean": 3.9, "tensor": [[3.3, 0, 0], [0, 3.3, 0], [0, 0, 5.1]]}, {"site": "S1", "mean": -1.77, "tensor": [[-1.94, 0, 0], [0, -1.94, 0], [0, 0, -1.43]]}, {"site": "S2", "mean": -2.43, "tensor": [[-2.06, 0, 0], [0, -2.06, 0], [0, 0, -3.18]]}, {"site": "S3", "mean": -2.55, "tensor": [[-2.96, 0.55, 0.15], [0.55, -2.33, -0.09], [0.19, -0.11, -2.35]]}, {"site": "S4", "mean": -1.79, "tensor": [[-1.52, -0.22, -0.21], [-0.22, -1.78, 0.12], [-0.23, 0.13, -2.07]]}], "infrared_active_frequencies_cm-1": [47, 87, 89, 89, 142, 142, 176, 185, 191, 208, 213, 234, 253, 263, 282, 294, 298, 309, 311, 326, 351], "permittivity_that_each_adds": [0.03, 0.05, 0.18, 0.0, 0.01, 0.03, 0.11, 0.26, 0.41, 2.91, 1.41, 0.1, 0.03, 0.0, 0.0, 0.21, 0.19, 0.01, 0.19, 0.01, 0.01], "other_optical_frequencies_cm-1": [47, 171, 221], "highest_polar_longitudinal_frequency_cm-1": 353}, "structure": {"cell": {"a": 7.594, "c": 18.581}, "sites": [["In", "3a", 0, 0, 0], ["In", "9b", 0.1541, 0.8459, 0.4657], ["Sn", "3a", 0, 0, 0.6203], ["S", "3a", 0, 0, 0.3831], ["S", "3a", 0, 0, 0.8668], ["S", "9b", 0.1543, 0.8457, 0.7147], ["S", "9b", 0.1715, 0.8285, 0.2159]], "relaxed_in": "r²SCAN", "starting_structure": "a calculated one from the Materials Project"}, "ground_state": {"method": "r²SCAN", "program": "dft", "energy_above_hull_meV_per_atom": 19, "magnetic_order": "none"}, "notes_on_the_results": {"notes": ["The k-mesh may be coarse for the vibrations. It wasn't refined further, since a small error in their forces would change the static permittivity by under 4%.", "The least direct gap is only 0.79 eV in r²SCAN, whose gaps are usually too narrow, so the electronic permittivity and the figures that grow with it may be too large. In our tests r²SCAN's ε∞ was 7% above measurement in GaAs, but 29% in Cu₂O, whose band edge has d states.", "Of the 6.16 that the ions add to the mean permittivity, 2.91 comes from the vibration at 208 cm⁻¹ (kinetic energy 74% S and 23% In) and 1.41 from that at 213 cm⁻¹ (59% S and 31% Sn). The lowest vibration that adds 0.1 or more is at 89 cm⁻¹ (60% In, 27% Sn and 13% S), and adds 0.18. The polar vibrations' mean frequency, weighted by what each adds and taken over inverse squares, is 197 cm⁻¹. That leaves out those under 89 cm⁻¹, which together add only 0.09.", "The lowest optical vibration's kinetic energy is 85% In and 15% S, and the highest one's 99% S.", "The remaining notes are on the crystal's structure and ground state.", "At its size, the gap in r²SCAN is typically 20 to 40% too narrow, by our tests, and can be under half the real one."]}, "run_times": {"this_property": ["r²SCAN DFPT Γ-point phonons, permittivity and Born charges with their ground state (13 atoms, 5×5×5 k-mesh, further k-points of its own for the field's response): 1.8 min on 16 vCPUs (AMD EPYC)."]}}